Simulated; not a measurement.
{"formula": "SbAs3", "space_group": "Pmmn", "property": "electric field gradients and quadrupole couplings", "method": {"name": "r²SCAN", "program": "dft", "known_error": "In our tests on 74 crystals, 83 quadrupole couplings of various elements lay typically 10% from the measured ones, and within 25% four times in five, though small ones can be far off."}, "notes": ["The gradients are for atoms at rest. Vzz is the tensor's principal value of largest size. A coupling is the size of eQVzz/h, for the isotope's tabulated quadrupole moment Q (Stone, IAEA, INDC(NDS)-0833, 2021). A site's number counts its element's sites in the structure's order.", "Spin–orbit coupling is left out, which can move the gradients at and beside Sb. In our tests it moved some heavy elements' by next to nothing, and Bi's in Bi₂Se₃ by over half."], "caution": "Some of these results are doubtful; see the notes after them.", "values": {"sites": {"Sb": {"Vzz_1e21_V_per_m2": -8.32, "asymmetry": 0.13, "isotope": "121Sb", "quadrupole_coupling_size_MHz": 109, "highest_NQR_line_MHz": 32.7}, "As1": {"Vzz_1e21_V_per_m2": 4.4, "asymmetry": 0.17, "Vzz_axis": "along b", "isotope": "75As", "quadrupole_coupling_size_MHz": 33.1, "highest_NQR_line_MHz": 16.6}, "As2": {"Vzz_1e21_V_per_m2": -4.29, "asymmetry": 0.43, "Vzz_axis": "at 67° to its shortest bond (to As)", "isotope": "75As", "quadrupole_coupling_size_MHz": 32.3, "highest_NQR_line_MHz": 16.6}}}, "structure": {"origin_choice": 2, "cell": {"a": 5.695, "b": 7.642, "c": 4.488}, "sites": [["Sb", "2a", 0.25, 0.25, 0.0456], ["As", "2b", 0.25, 0.75, 0.0856], ["As", "4e", 0.25, 0.5062, 0.449]], "relaxed_in": "r²SCAN", "starting_structure": "a calculated one from the Alexandria database"}, "ground_state": {"method": "r²SCAN", "program": "dft", "energy_above_hull_meV_per_atom": 38, "magnetic_order": "none"}, "notes_on_the_results": {"notes": ["By Löwdin's projections, As1's p orbital along the axis of Vzz holds 1.01 electrons, and the two across it 1.13 each on average; As2's p orbital along the axis of Vzz holds 1.14 electrons, and the two across it 1.07 each on average. These counts move charge from anions to cations, so they compare only between sites with like neighbours, and to about 0.03 electron. In our tests an imbalance of under 0.2 electron followed the gradient poorly.", "At Sb, a coarser mesh of k-points may change the gradient by up to a quarter, or by 0.04 × 10²¹ V/m² where it is small.", "The remaining notes are on the crystal's structure and ground state.", "Another structure of this formula, one from Alexandria in space group R-3m, whose strongest bonds, judged by their lengths, form layers, lies 21 meV per atom below the crystal."]}, "run_times": {"this_property": ["r²SCAN single point with electric field gradients, 2 runs (8 atoms): 16 s (980 k-points) and 25 s (2,080 k-points) on 16 vCPUs (Intel Xeon).", "r²SCAN single point (8 atoms, 480 k-points): 49 s on 4 vCPUs (Intel Xeon).", "Together these used 14 vCPU-minutes."]}}